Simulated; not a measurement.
{"formula": "AgAuF4", "space_group": "Fddd", "property": "Mössbauer parameters", "of": {"nucleus": "197Au"}, "method": {"name": "r²SCAN", "program": "dft", "known_error": "Those of linear gold(I) were 11 to 38% too small, and those of square-planar gold(III) up to 1.9 mm/s off, most of all where the measured one is near zero."}, "notes": ["Spin–orbit coupling is left out, which can move the gradients at and beside Au. In our tests it moved some heavy elements' by next to nothing, and Bi's in Bi₂Se₃ by over half.", "The remaining notes are on the crystal's structure and ground state.", "r²SCAN puts Cu's and Ag's filled d levels too high, so such a compound's gap is typically 1 to 2 eV too narrow, and can close."], "structure": {"origin_choice": 2, "cell": {"a": 7.063, "b": 9.338, "c": 10.94}, "sites": [["Ag", "8a", 0.125, 0.125, 0.125], ["Au", "8b", 0.125, 0.125, 0.625], ["F", "32h", 0.0781, 0.3621, 0.9954]], "relaxed_in": "r²SCAN", "starting_structure": "a calculated one from the Alexandria database"}, "values": {"sites": {"Au": {"isomer_shift_mm_per_s": null, "quadrupole_splitting_mm_per_s": -3.02, "Vzz_1e21_V_per_m2": -28.1, "asymmetry": 0.27, "Vzz_axis": "along b"}}}, "ground_state": {"method": "r²SCAN", "program": "dft", "energy_above_hull_meV_per_atom": 41, "magnetic_order": "none"}, "notes_on_the_results": {"notes": ["The parameters are for atoms at rest. Velocities are for the γ ray of 77.3 keV. The splitting has the sign of eQVzz, for the ground level's tabulated quadrupole moment Q of +547 mb (Stone, IAEA, INDC(NDS)-0833, 2021).", "At Au the isomer shift comes out as −1.34 mm/s.", "By Löwdin's projections in the DFT code, Au's d orbitals hold 8.85 electrons, and dxy + dx²−y² − (dxz + dyz)/2 − dz² is −0.90, with z along the axis of Vzz. These counts move charge from anions to cations, so they compare only between sites with like neighbours, and to about 0.03 electron. A positive imbalance makes Vzz more positive, but uneven p orbitals, which aren't counted, often outweigh it.", "The isomer shift is against a source in Pt, from the density at the nucleus by a straight line that is fitted to the measured shifts of 12 sites. It misses those by nearly a fifth of their range, so the shift isn't given as a value.", "The remaining notes are on the crystal's structure and ground state.", "The crystal lies 41 meV per atom above another structure of this formula, a measured one (COD 4331391) in space group I4/mcm."]}, "run_times": {"this_property": ["r²SCAN single point with electric field gradients (12 atoms, 245 k-points): 14 s on 4 vCPUs (Intel Xeon).", "r²SCAN single point (12 atoms, 245 k-points): 15 s on 4 vCPUs (AMD EPYC).", "Together these used 1.9 vCPU-minutes."]}}